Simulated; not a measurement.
{"formula": "Nb3Ir", "space_group": "Pm-3n", "property": "relaxed structure and ground state", "method": {"name": "HSEsol", "program": "dft", "in_general": "The crystal is relaxed with density functional theory in a plane-wave PAW code, using HSEsol, a hybrid of PBEsol with a quarter of exact exchange at short range, with spin. DFT starts from a learned potential's guess (PET-MAD or PET-OMat) where that lies near the starting structure, and from the starting structure too where the guess goes far. A few collinear magnetic orders are tried wherever a moment survives, and the relaxation keeps the starting symmetry unless such an order lowers it. All this is at 0 K, for perfectly ordered crystals, without zero-point energy, spin–orbit coupling, a Hubbard U or long-range dispersion forces. Here r²SCAN relaxes each crystal first and searches its magnetic orders. HSEsol then relaxes it again on a coarser k-mesh, and its energy is corrected to the usual mesh by the change that r²SCAN shows between the two. In HSE06, where we tested it, that leaves an error of about 2 meV per atom in an insulator, and up to 20 in a metal. Where both functionals give a crystal no moments and a gap of over 0.15 eV, and r²SCAN shows that the coarser mesh displaces its structure, that is corrected in the same way.", "caveats": ["HSEsol keeps HSE06's screening length, which HSE06's authors chose partly by its agreement with 13 solids' measured band gaps."]}, "notes": ["HSEsol began from r²SCAN's result, and ran on a coarser k-mesh. Its energy is corrected to the usual mesh by the change that r²SCAN shows between the two, which in a metal leaves it uncertain by 5 to 20 meV per atom."], "values": {"volume_Å3_per_atom": 16.57, "density_g_per_cm3": 11.8, "formation_energy_eV_per_atom": -0.552, "band_gap_eV": 0.0, "magnetic_order": "none"}, "structure": {"cell": {"a": 5.099}, "sites": [["Nb", "6c", 0.25, 0, 0.5], ["Ir", "2a", 0, 0, 0]], "relaxed_in": "HSEsol", "starting_structure": "a measured one from the Crystallography Open Database", "before_relaxation": {"space_group": "Pm-3n", "cell": {"a": 5.131}, "sites": [["Nb", "6c", 0.25, 0, 0.5], ["Ir", "2a", 0, 0, 0]]}}, "measured": ["Measured at an unlisted temperature: a = 5.131 Å (Geller et al., Journal of the American Chemical Society 77, 1502, 1955; COD 4124664). The relaxed volume is 1.9% smaller."], "notes_on_the_results": {"notes": ["Relaxed Nb₃Ir: space group Pm-3n, 8 atoms in the primitive cell, 16.57 Å³ per atom, 11.80 g/cm³", "Neighbours: Nb has 10 Nb (2 at 2.55 and 8 at 3.12 Å) and 4 Ir at 2.85 Å. Ir has 12 Nb at 2.85 Å [icosahedron].", "Formation energy: −0.552 eV per atom, from bcc Nb (space group Im-3m) and fcc Ir (space group Fm-3m).", "Magnetism: no moments. No lower state with moments came from a search in r²SCAN, or from a start with high spins in HSEsol.", "r²SCAN had relaxed the crystal to 17.06 Å³ per atom.", "Band gap (HSEsol): none, so it is a metal."]}, "run_times": {"this_calculation": ["r²SCAN single point, 7 runs (8 atoms): from 6 s (256 k-points, spin-polarised, light settings) to 13 s (686 k-points) on 4 vCPUs, summing to 62 s.", "r²SCAN relaxation (8 atoms, 7×7×7 k-mesh, 4 steps): 12 s on 4 vCPUs (AMD EPYC).", "HSEsol single point, 3 runs (8 atoms, 5×5×5 k-mesh): from 18 s to 64 s (spin-polarised) on 16 vCPUs (AMD EPYC), summing to 1.9 min.", "HSEsol relaxation (8 atoms, 5×5×5 k-mesh, 5 steps): 79 s on 16 vCPUs (AMD EPYC).", "Together these used 56 vCPU-minutes."]}}